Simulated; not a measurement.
{"formula": "Co2(OH)3Cl", "space_group": "C2/m", "property": "phonon spectrum", "method": {"name": "harmonic phonons by finite displacements in r²SCAN+U", "program": "The DFT code for the forces and phonopy 4.13 for the interpolation, with our own scripts for the force constants and sums", "known_error": "In our tests of r²SCAN on magnetic insulators, mostly with a U, the highest optical frequency at Γ, without any longitudinal shift, was typically 1% from the measured one and at worst 35% (17 crystals), and the entropy, which lacks the spins' part, up to 22% too low (4)."}, "notes": ["The force constants are from frozen waves at 6 distinct wavevectors, on a superlattice that is at least 12 Å across.", "The LO–TO splitting is from Born charges and ε∞ found by perturbation theory with PBEsol+U, on the crystal as relaxed in PBEsol+U, with a U of 3.32 eV on Co, so the longitudinal modes and the highest frequency are less sure than the rest.", "The optical frequencies at Γ are without the shift of the longitudinal modes.", "The sums over the modes are given whether or not the crystal survives to each temperature, and leave out anharmonicity, thermal expansion and the spins' part.", "The forces are those of its calculated ferrimagnetic order at 0 K.", "An instability between the calculated wavevectors could be missed, as could a weak one to a uniform strain.", "The Debye temperature is that of a Debye spectrum with the same mean frequency, and can lie far from the usual one, which rests on the sound waves.", "The dispersion's lines are in the reciprocal axes of the conventional cell, and run from Γ up to the wave that doubles the primitive cell. A point with * is interpolated, which is least sure for the lowest branches, and can make a real mode imaginary. At ζ = 0 the longitudinal modes have their shift for that direction.", "Wavevectors q are in the reciprocal axes of the conventional cell.", "The remaining notes are on the crystal's structure and ground state.", "In our tests on oxides, the gap in r²SCAN with a U missed measured ones by 0.5 eV on average, and was about as often too wide as too narrow.", "r²SCAN+U can choose the wrong magnetic order, or give one to a crystal that really has none.", "With a U, an order of the d orbitals can distort a crystal far more than it really does."], "caution": "Some of these results are doubtful; see the notes after them.", "values": {"has_imaginary_modes": false, "highest_frequency_cm-1": 3744, "optical_frequencies_at_gamma_cm-1": [94, 99, 109, 126, 133, 138, 141, 165, 170, 174, 175, 188, 201, 202, 237, 257, 258, 303, 325, 330, 339, 339, 351, 372, 403, 418, 427, 434, 439, 454, 458, 463, 465, 669, 681, 713, 730, 742, 768, 817, 823, 850, 857, 861, 862, 3702, 3704, 3705, 3707, 3722, 3722], "highest_longitudinal_frequency_at_gamma_cm-1": 3744, "frequencies_at_zone_boundary_cm-1": {"q = (0, 0, 1/2)": [49, 56, 95, 97, 103, 127, 134, 139, 150, 151, 156, 161, 172, 178, 187, 193, 196, 256, 257, 269, 308, 317, 331, 335, 344, 363, 387, 402, 406, 433, 435, 442, 448, 455, 455, 463, 686, 694, 704, 715, 753, 802, 803, 813, 831, 860, 861, 882, 3703, 3703, 3705, 3712, 3723, 3730], "q = (1/2, 1/2, 0)": [50, 55, 93, 97, 102, 126, 135, 140, 149, 152, 153, 163, 172, 177, 187, 189, 195, 237, 263, 267, 299, 319, 334, 342, 347, 360, 390, 395, 408, 424, 433, 441, 454, 456, 459, 466, 694, 695, 709, 710, 748, 800, 804, 812, 832, 860, 866, 878, 3703, 3705, 3706, 3714, 3723, 3726], "q = (1, 0, 1/2)": [75, 78, 105, 123, 125, 131, 133, 140, 148, 148, 157, 159, 173, 181, 196, 202, 209, 247, 265, 267, 292, 303, 307, 361, 365, 371, 372, 401, 402, 427, 428, 439, 440, 440, 452, 458, 690, 704, 707, 716, 770, 793, 794, 837, 837, 842, 864, 871, 3703, 3704, 3706, 3707, 3724, 3738], "q = (1, 0, 0)": [78, 85, 90, 114, 119, 129, 137, 138, 142, 148, 156, 158, 160, 168, 185, 193, 228, 231, 240, 291, 301, 307, 316, 348, 351, 374, 376, 407, 423, 424, 425, 433, 445, 446, 454, 456, 682, 707, 715, 730, 741, 797, 801, 812, 833, 861, 868, 871, 3702, 3705, 3708, 3709, 3726, 3727], "q = (1/2, 1/2, 1/2)": [81, 86, 91, 113, 122, 129, 136, 137, 141, 150, 154, 157, 167, 168, 185, 193, 226, 243, 250, 288, 293, 306, 326, 343, 353, 370, 380, 410, 417, 422, 422, 432, 445, 448, 455, 456, 672, 707, 724, 726, 747, 798, 801, 813, 839, 860, 865, 869, 3705, 3705, 3706, 3708, 3727, 3728]}, "dispersion_cm-1": {"(ζ, 0, 0)": {"ζ = 0": [0, 0, 0, 94, 99, 109, 126, 133, 138, 143, 165, 171, 174, 176, 201, 202, 207, 237, 257, 258, 304, 330, 332, 339, 339, 369, 372, 403, 427, 434, 439, 442, 454, 458, 463, 465, 669, 681, 718, 730, 757, 768, 817, 823, 850, 857, 862, 869, 3702, 3704, 3705, 3714, 3722, 3734], "ζ = 1/2*": [49, 60, 89, 95, 107, 110, 133, 137, 139, 144, 163, 164, 173, 181, 188, 199, 206, 232, 273, 274, 282, 323, 323, 347, 348, 368, 370, 407, 420, 431, 436, 442, 448, 450, 457, 461, 681, 687, 717, 731, 748, 781, 808, 818, 841, 863, 863, 870, 3702, 3705, 3706, 3712, 3722, 3731], "ζ = 1": [78, 85, 90, 114, 119, 129, 137, 138, 142, 148, 156, 158, 160, 168, 185, 193, 228, 231, 240, 291, 301, 307, 316, 348, 351, 374, 376, 407, 423, 424, 425, 433, 445, 446, 454, 456, 682, 707, 715, 730, 741, 797, 801, 812, 833, 861, 868, 871, 3702, 3705, 3708, 3709, 3726, 3727]}, "(0, ζ, 0)": {"ζ = 0": [0, 0, 0, 94, 99, 109, 126, 133, 141, 142, 165, 170, 175, 183, 188, 201, 203, 237, 257, 258, 303, 325, 339, 339, 347, 351, 372, 403, 418, 434, 439, 454, 458, 463, 463, 465, 669, 681, 713, 734, 742, 768, 817, 823, 850, 857, 861, 874, 3702, 3705, 3707, 3721, 3722, 3722], "ζ = 1/2*": [49, 77, 93, 97, 100, 120, 122, 141, 143, 149, 155, 166, 167, 180, 182, 190, 208, 233, 267, 269, 286, 326, 333, 339, 352, 365, 376, 406, 409, 425, 436, 447, 452, 456, 456, 460, 687, 697, 709, 727, 735, 795, 805, 816, 836, 863, 865, 875, 3702, 3704, 3708, 3715, 3724, 3724], "ζ = 1": [78, 85, 90, 114, 119, 129, 137, 138, 142, 148, 156, 158, 160, 168, 185, 193, 228, 231, 240, 291, 301, 307, 316, 348, 351, 374, 376, 407, 423, 424, 425, 433, 445, 446, 454, 456, 682, 707, 715, 730, 741, 797, 801, 812, 833, 861, 868, 871, 3702, 3705, 3708, 3709, 3726, 3727]}, "(0, 0, ζ)": {"ζ = 0": [0, 0, 0, 94, 99, 109, 126, 133, 138, 145, 165, 171, 174, 179, 195, 201, 202, 237, 257, 258, 303, 330, 338, 339, 339, 362, 372, 403, 427, 434, 439, 446, 457, 458, 463, 465, 669, 681, 713, 730, 751, 768, 817, 823, 850, 857, 862, 872, 3702, 3704, 3705, 3714, 3722, 3732], "ζ = 1/4*": [31, 35, 82, 97, 100, 103, 131, 136, 141, 147, 165, 166, 171, 179, 191, 198, 199, 250, 256, 272, 287, 326, 335, 342, 346, 364, 368, 404, 420, 433, 438, 447, 449, 456, 460, 463, 674, 691, 708, 725, 750, 781, 810, 819, 850, 857, 857, 878, 3702, 3703, 3705, 3713, 3722, 3731], "ζ = 1/2": [49, 56, 95, 97, 103, 127, 134, 139, 150, 151, 156, 161, 172, 178, 187, 193, 196, 256, 257, 269, 308, 317, 331, 335, 344, 363, 387, 402, 406, 433, 435, 442, 448, 455, 455, 463, 686, 694, 704, 715, 753, 802, 803, 813, 831, 860, 861, 882, 3703, 3703, 3705, 3712, 3723, 3730]}}, "density_of_states": {"bin_width_cm-1": 200, "percent_of_modes": [29, 21, 16, 11, 11, 0, 0, 0, 0, 0, 0, 0, 0, 0, 0, 0, 0, 0, 11]}, "mean_frequency_cm-1": 762, "mean_frequency_by_element_cm-1": {"Co": 192, "O": 436, "H": 1669, "Cl": 160}, "debye_temperature_of_the_mean_frequency_K": 1462, "widest_gap_cm-1": 2819, "branch_groups": [{"branches": 36, "range_cm-1": [0, 466], "kinetic_energy_percent": {"O": 46, "Co": 33, "Cl": 17}}, {"branches": 12, "range_cm-1": [669, 882], "kinetic_energy_percent": {"H": 91}}, {"branches": 6, "range_cm-1": [3701, 3744], "kinetic_energy_percent": {"H": 94}}], "zero_point_energy_meV_per_atom": 141.7, "vibrational_free_energy_meV_per_atom": {"50 K": 142, "100 K": 140, "200 K": 132, "298 K": 117, "600 K": 42, "1000 K": -106}, "vibrational_entropy_J_per_K_mol_atoms": {"50 K": 1.2, "100 K": 4.4, "200 K": 11.3, "298 K": 17.1, "600 K": 30.0, "1000 K": 40.7}, "isochoric_heat_capacity_J_per_K_mol_atoms": {"50 K": 2.7, "100 K": 7.0, "200 K": 12.8, "298 K": 16.2, "600 K": 20.2, "1000 K": 21.8}, "isochoric_specific_heat_at_298_K_J_per_g_K": 0.712, "mean_on_site_force_constant_N_per_m": {"Co": 174, "O": 400, "H": 280, "Cl": 60}, "rms_displacement_along_one_axis_at_298_K_Å": {"Co": 0.096, "O": 0.099, "H": 0.167, "Cl": 0.11}, "rms_displacement_along_one_axis_at_0_K_Å": {"Co": 0.045, "O": 0.06, "H": 0.139, "Cl": 0.057}, "rms_displacement_by_axis_at_298_K_Å": {"Co": {"a": 0.096, "b": 0.095, "c": 0.096}, "O": {"a": 0.102, "b": 0.097, "c": 0.101}, "H": {"a": 0.179, "b": 0.16, "c": 0.173}, "Cl": {"a": 0.101, "b": 0.116, "c": 0.105}}}, "structure": {"cell": {"a": 10.385, "b": 6.887, "c": 6.219, "beta": 118.01}, "sites": [["Co", "2a", 0, 0, 0], ["Co", "2c", 0, 0, 0.5], ["Co", "4e", 0.25, 0.25, 0], ["O", "4i", 0.2322, 0, 0.1624], ["O", "8j", 0.0329, 0.1964, 0.7708], ["H", "4i", 0.2732, 0, 0.3376], ["H", "8j", 0.0341, 0.3042, 0.2716], ["Cl", "4i", 0.2827, 0, 0.7149]], "relaxed_in": "r²SCAN+U (U = 2.3 eV on Co)", "starting_structure": "a calculated one from the Materials Cloud three-dimensional crystals database, as copied in the data set Massive Atomic Diversity"}, "ground_state": {"method": "r²SCAN+U", "program": "dft", "energy_above_hull_meV_per_atom": 0, "magnetic_order": "ferrimagnetic", "kind_of_order_is_decided_in_this_method": false}, "notes_on_the_results": {"notes": ["The zone's boundary is listed only where a wave doubles the cell. The softest mode there has 61% of its kinetic energy on Co, 24% on O and 13% on Cl, and moves the atoms mostly along b.", "Its d or f orbitals are ordered, and how its modes split depends on which of their states the search found.", "The remaining notes are on the crystal's structure and ground state.", "The crystal's structure is within 0.1 Å of space group R-3m.", "The crystal's relaxation began in space group R-3m with 18 atoms in the primitive cell, and didn't keep that symmetry.", "The magnetic order is undecided, since the lowest states are too close to rank with confidence."]}, "run_times": {"this_property": ["r²SCAN+U single point, 9 runs (spin-polarised): from 16 s (18 atoms, 96 k-points) to 69 s (36 atoms, 48 k-points) on 16 vCPUs (AMD EPYC), summing to 7.2 min.", "r²SCAN+U single point, 137 runs (spin-polarised): from 20 s (18 atoms, 96 k-points) to 74 s (36 atoms, 48 k-points) on 16 vCPUs (AMD EPYC), summing to 2.0 h.", "PBEsol+U single point, 4 runs (18 atoms, spin-polarised): from 7 s (24 k-points, light settings) to 12 s (48 k-points) on 4 vCPUs (AMD EPYC), summing to 38 s.", "PBEsol+U single point (18 atoms, 192 k-points, spin-polarised): 12 s on 16 vCPUs (AMD EPYC).", "PBEsol+U search for the lowest filling of the orbitals, 2 runs (18 atoms, 16 k-points, spin-polarised, light settings): 7 to 28 s each on 4 vCPUs (AMD EPYC).", "PBEsol+U relaxation (18 atoms, 48 k-points, spin-polarised, 6 steps): 12 s on 16 vCPUs (AMD EPYC).", "PBEsol+U single point with band energies, 2 runs (18 atoms, 192 k-points, spin-polarised): 13 s (bands at 28 k-points) and 17 s (bands at 116 k-points) on 16 vCPUs (AMD EPYC).", "PBEsol+U DFPT permittivity and Born charges with their ground state (18 atoms, 80 k-points, further k-points of its own for the field's response, spin-polarised): 3.0 min on 16 vCPUs (AMD EPYC).", "phonopy, phonon spectrum and thermal properties from given force constants (18 atoms): 7 s on 4 vCPUs (AMD EPYC).", "phonopy, phonon density of states from given force constants (18 atoms): 4 s on 4 vCPUs (AMD EPYC).", "phonopy, phonon dispersion from given force constants (18 atoms): 2 s on 4 vCPUs (AMD EPYC).", "Together these used 36 vCPU-hours."]}}